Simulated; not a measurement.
{"formula": "YNiGe2", "space_group": "Cmcm", "property": "plasma frequency and Fermi velocity", "method": {"name": "r²SCAN", "program": "The DFT code and BoltzTraP2 26.3.1", "known_error": "In our tests on 28 metals, its plasma frequencies missed the measured ones by 13% in the median and were mostly too high, most of all in the magnets Fe and FeSn, at 1.7 and 2.6 times the measured."}, "notes": ["BoltzTraP2 interpolated the bands from 265 irreducible k-points. The sums over the Fermi surface are at 300 K, without spin–orbit coupling. The plasma frequency is Drude's, unscreened. All electrons are taken to have one mean free path λ, which isn't calculated. Correlations that make electrons heavier are left out."], "structure": {"cell": {"a": 4.099, "b": 16.641, "c": 4.125}, "sites": [["Y", "4c", 0, 0.1078, 0.25], ["Ni", "4c", 0, 0.3208, 0.25], ["Ge", "4c", 0, 0.458, 0.25], ["Ge", "4c", 0, 0.7493, 0.25]], "relaxed_in": "r²SCAN", "starting_structure": "a calculated one from the Materials Project"}, "values": {"plasma_frequency_eV": 4.51, "rms_fermi_velocity_1e5_m_per_s": 5.82, "resistivity_times_mean_free_path_1e-16_ohm_m2": 15.4, "lowest_plasma_frequency_eV": 3.54, "highest_plasma_frequency_eV": 4.99, "resistivity_times_mean_free_path_along_best_axis_1e-16_ohm_m2": 13.0, "resistivity_times_mean_free_path_along_worst_axis_1e-16_ohm_m2": 23.2}, "ground_state": {"method": "r²SCAN", "program": "dft", "energy_above_hull_meV_per_atom": 0, "magnetic_order": "none"}, "notes_on_the_results": {"notes": ["The plasma frequency is 4.99 eV along a, 4.85 along c and 3.54 along b, with a root mean square of 4.51.", "The resistivity times λ is 13.0 × 10⁻¹⁶ Ω m² along a, 13.5 along c and 23.2 along b, with a harmonic mean of 15.4."]}, "run_times": {"this_property": ["r²SCAN single point with band energies (8 atoms, 320 k-points, bands at 112 k-points): 27 s on 4 vCPUs (AMD EPYC).", "r²SCAN single point with band energies, 2 runs (8 atoms, 320 k-points): 14 s (bands at 265 k-points) and 20 s (bands at 320 k-points) on 16 vCPUs.", "BoltzTraP2, band interpolation and Boltzmann transport, 2 runs (8 atoms, 5 bands): 4 s (112 irreducible k-points) and 5 s (265 irreducible k-points) on 4 vCPUs (AMD EPYC).", "Together these used 11 vCPU-minutes."]}}